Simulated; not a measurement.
{"material": "amorphous Al₇₁Hf₁₈Si₁₁ oxide", "family": "amorphous high-κ oxides", "design": {"base": "Al", "second": "Hf", "second_percent": 18, "third": "Si", "third_percent": 11, "fourth": null, "fourth_percent": 0, "nitrogen": 0}, "nominal_atomic_percent": {"Al": 26.84, "Hf": 6.81, "O": 62.19, "Si": 4.16}, "method": "One cell of this glass, which learned potentials quenched from the melt and DFT then relaxed. One cell's values scatter about the glass's. Springs kept the hot anions from pairing. So fast a quench leaves more disorder than a real glass has, and the composition may really crystallise or unmix. VASP then calculated the cells in r²SCAN+rVV10 at one k-point, without spin. A cell counts as relaxed if no force is over 0.15 eV/Å. A learned potential proposes how the ions follow a strain or a field, and directions in which it slides are pinned. That can leave one cell's modulus a fifth too high. The moduli are Voigt's averages, an upper bound. Neighbours are counted within 1.32 times the cation's usual distance to its three nearest anions, and their means are over the cations. The mean bond length averages each kind of bond's median. The formation energy is from the elements' crystals and molecules, whose runs had their own cutoff and k-meshes, with no correction. The electrons' responses are plain r²SCAN's. The spectrum is of independent electrons on a finer mesh, with the empty bands raised by HSE06's shift. Tauc's line is fitted where α is 30,000 to 200,000 per cm, and no gap is given where it ends well below the cells' lowest transitions. The index is at 633 nm, from ε∞ in a finite field, with that spectrum's dispersion.", "check_against_measurements": {"summary": "Against measurements on dense films and bulk glasses of oxides and oxynitrides, this method's mean error, and its root-mean-square error in a change, were: density 1% low and 5% (45 cases); Young's modulus 18% low and 21% (29 cases); index 1% high and 3% (34 cases); dielectric constant κ 3% low and 37% (76 cases); Tauc gap 13% low and 23% (31 cases, and 1 with no value). Over amorphous materials of all sorts, they were 1% high and 2% for 50 bond lengths, and 1% high and 13% for 53 coordination numbers. No formation energy or thermal conductivity was compared.", "properties": {"density": {"bar": "met", "least_change_taken_as_resolved": "12%"}, "Young's modulus": {"bar": "missed, with an error in a change of 21% (23% among films), against a bar of 11% and 64% for predicting no change", "least_change_taken_as_resolved": "26%"}, "refractive index": {"bar": "missed, with an error in a change of 4.1% among films, against a bar of 3.5% and 19% for predicting no change", "least_change_taken_as_resolved": "7%"}, "dielectric constant κ": {"bar": "missed, with an error in a change of 37% (45% among films), against a bar of 15% and 90% for predicting no change", "least_change_taken_as_resolved": "57%"}, "Tauc gap": {"bar": "missed, with an error in a change of 23%, against a bar of 9% and 39% for predicting no change", "least_change_taken_as_resolved": "26%"}, "mean bond length": {"bar": "missed, with an error in a change of 2.7% among films, against a bar of 2% and 22% for predicting no change", "least_change_taken_as_resolved": "4%"}, "mean coordination number": {"bar": "missed, with an error in a change of 13% (15% among films), against a bar of 10% and 69% for predicting no change", "least_change_taken_as_resolved": "17%"}}}, "atoms_in_the_cell": {"Al": 28, "Hf": 7, "O": 64, "Si": 4}, "density_g_per_cm3": 4.484, "youngs_modulus_gpa": 143.361, "mean_coordination": 4.872, "mean_bond_length_angstrom": 1.865, "formation_energy_ev_per_atom": -3.278, "bulk_modulus_gpa": 101.133, "shear_modulus_gpa": 56.721, "failures": [], "structure_from_the_learned_potential": {"cubic_cell_side_angstrom": 10.527, "positions_angstrom": {"Al": [[2.123, 9.426, 3.984], [2.625, 4.057, 2.085], [6.916, 4.52, 1.171], [9.131, 8.862, 9.565], [3.741, 1.594, 4.975], [0.749, 1.371, 5.473], [10.453, 3.455, 7.621], [4.552, 5.477, 10.402], [0.379, 2.19, 1.777], [5.005, 6.937, 2.609], [8.387, 4.7, 4.107], [7.32, 9.657, 2.786], [4.691, 9.43, 6.353], [6.426, 4.332, 8.369], [7.917, 1.463, 8.729], [6.248, 2.268, 3.727], [6.208, 9.626, 10.447], [6.604, 7.495, 4.584], [8.806, 0.802, 0.803], [3.499, 1.146, 2.092], [9.145, 1.87, 3.92], [4.163, 1.083, 9.507], [7.419, 6.718, 9.553], [1.522, 4.312, 10.07], [6.2, 1.772, 0.705], [5.438, 2.433, 6.912], [2.532, 2.233, 7.685], [2.462, 7.415, 5.994]], "Hf": [[1.255, 4.224, 4.557], [1.332, 7.682, 9.41], [9.809, 7.302, 4.621], [7.912, 10.141, 5.659], [4.241, 4.913, 5.47], [9.948, 5.446, 1.277], [0.457, 0.655, 9.061]], "O": [[9.136, 7.47, 6.488], [5.855, 4.179, 10.063], [3.187, 9.947, 2.384], [6.319, 2.99, 2.054], [7.915, 3.042, 4.432], [2.303, 5.671, 5.501], [0.235, 3.62, 0.615], [0.355, 2.45, 3.682], [9.661, 0.636, 5.125], [5.155, 4.34, 7.17], [1.522, 3.501, 8.511], [3.391, 7.405, 2.155], [0.744, 5.888, 10.22], [4.585, 1.436, 3.422], [10.032, 5.271, 4.582], [7.574, 5.648, 7.958], [2.431, 0.995, 9.32], [3.421, 8.814, 5.243], [1.119, 8.058, 4.884], [8.862, 9.685, 1.864], [1.811, 7.601, 7.569], [10.26, 8.289, 0.348], [7.75, 2.132, 10.456], [2.892, 2.895, 5.953], [2.182, 0.626, 4.619], [1.289, 1.054, 7.138], [5.504, 5.745, 1.423], [0.761, 9.402, 2.779], [8.748, 0.046, 9.698], [4.823, 8.84, 0.538], [4.521, 8.83, 8.038], [2.294, 8.891, 0.103], [8.384, 4.68, 2.359], [10.077, 5.119, 7.519], [1.115, 4.911, 2.569], [4.76, 0.697, 6.196], [4.218, 2.253, 8.209], [7.714, 0.298, 7.379], [8.33, 8.698, 4.217], [0.135, 9.294, 8.663], [3.302, 4.133, 3.684], [9.628, 2.137, 8.42], [0.257, 3.071, 5.967], [4.419, 1.552, 0.666], [7.187, 0.6, 3.986], [0.14, 0.925, 0.531], [7.402, 8.422, 10.043], [3.094, 4.472, 0.427], [5.165, 6.313, 4.281], [9.858, 7.191, 2.507], [6.215, 8.229, 2.95], [6.944, 2.719, 7.842], [6.747, 0.124, 1.351], [2.199, 2.312, 1.917], [4.166, 6.674, 6.771], [3.337, 6.591, 9.44], [9.111, 1.799, 2.206], [9.155, 7.181, 8.941], [8.083, 5.58, 0.197], [5.853, 0.517, 9.477], [6.264, 8.798, 5.761], [5.372, 2.958, 5.157], [5.64, 6.563, 9.171], [7.738, 6.187, 4.672]], "Si": [[9.046, 6.301, 7.582], [4.364, 7.233, 8.293], [10.176, 8.713, 1.9], [3.392, 8.754, 1.248]]}}, "structure_relaxed_by_dft": {"cubic_cell_side_angstrom": 10.517, "positions_angstrom": {"Al": [[2.124, 9.416, 3.988], [2.623, 4.054, 2.088], [6.913, 4.516, 1.174], [9.124, 8.857, 9.556], [3.74, 1.59, 4.968], [0.753, 1.375, 5.453], [10.435, 3.461, 7.611], [4.545, 5.462, 10.397], [0.379, 2.179, 1.785], [4.996, 6.929, 2.609], [8.391, 4.69, 4.112], [7.315, 9.651, 2.787], [4.693, 9.425, 6.347], [6.418, 4.334, 8.363], [7.908, 1.469, 8.721], [6.246, 2.268, 3.727], [6.193, 9.622, 10.436], [6.604, 7.488, 4.574], [8.798, 0.801, 0.801], [3.497, 1.147, 2.097], [9.122, 1.841, 3.918], [4.158, 1.09, 9.5], [7.407, 6.717, 9.545], [1.516, 4.297, 10.06], [6.195, 1.776, 0.702], [5.435, 2.434, 6.903], [2.526, 2.225, 7.678], [2.472, 7.404, 5.98]], "Hf": [[1.26, 4.216, 4.559], [1.318, 7.662, 9.393], [9.802, 7.29, 4.608], [7.916, 10.113, 5.664], [4.242, 4.906, 5.47], [9.947, 5.444, 1.276], [0.452, 0.655, 9.046]], "O": [[9.11, 7.505, 6.478], [5.853, 4.168, 10.059], [3.185, 9.938, 2.385], [6.321, 2.988, 2.055], [7.913, 3.035, 4.432], [2.302, 5.663, 5.501], [0.238, 3.61, 0.62], [0.358, 2.429, 3.687], [9.657, 0.619, 5.127], [5.143, 4.336, 7.175], [1.516, 3.501, 8.496], [3.379, 7.394, 2.157], [0.732, 5.869, 10.199], [4.591, 1.435, 3.419], [10.031, 5.271, 4.587], [7.556, 5.661, 7.944], [2.429, 0.995, 9.309], [3.425, 8.805, 5.234], [1.126, 8.042, 4.876], [8.85, 9.675, 1.855], [1.827, 7.596, 7.556], [10.245, 8.269, 0.346], [7.747, 2.132, 10.447], [2.888, 2.893, 5.942], [2.189, 0.622, 4.617], [1.282, 1.054, 7.126], [5.5, 5.737, 1.427], [0.763, 9.396, 2.782], [8.751, 0.05, 9.684], [4.807, 8.836, 0.528], [4.518, 8.832, 8.032], [2.268, 8.87, 0.112], [8.384, 4.68, 2.362], [10.055, 5.127, 7.497], [1.108, 4.905, 2.57], [4.766, 0.7, 6.186], [4.212, 2.247, 8.194], [7.699, 0.296, 7.378], [8.317, 8.682, 4.195], [0.136, 9.279, 8.647], [3.304, 4.129, 3.682], [9.615, 2.144, 8.415], [0.253, 3.068, 5.962], [4.415, 1.556, 0.669], [7.195, 0.605, 3.988], [0.148, 0.92, 0.531], [7.391, 8.424, 10.02], [3.085, 4.467, 0.429], [5.167, 6.307, 4.276], [9.858, 7.181, 2.508], [6.202, 8.226, 2.943], [6.942, 2.724, 7.833], [6.739, 0.128, 1.349], [2.198, 2.31, 1.924], [4.169, 6.668, 6.763], [3.326, 6.583, 9.442], [9.105, 1.793, 2.204], [9.151, 7.176, 8.93], [8.07, 5.575, 0.195], [5.853, 0.532, 9.474], [6.261, 8.784, 5.757], [5.376, 2.965, 5.153], [5.627, 6.556, 9.172], [7.737, 6.179, 4.671]], "Si": [[9.028, 6.316, 7.56], [4.351, 7.232, 8.288], [10.169, 8.709, 1.896], [3.379, 8.744, 1.248]]}}, "run_times": ["melt and quench on the learned potential PET-MAD-S 1.6 (with VASP's single points, to correct its pressure), 6 runs (98 to 103 atoms): 7,301 to 9,605 s each on 4 vCPUs (AMD EPYC).", "r²SCAN+rVV10 relaxation in VASP, 6 runs (98 to 103 atoms): 209 to 285 s each on 16 vCPUs (AMD EPYC, Intel Xeon).", "r²SCAN response to a field in VASP, 4 runs (98 to 103 atoms): 718 to 3,497 s each on 16 vCPUs (AMD EPYC).", "r²SCAN+rVV10 force constants in VASP, 4 runs (98 to 103 atoms): 379 to 793 s each on 16 vCPUs (AMD EPYC).", "r²SCAN+rVV10 elastic constants in VASP, 6 runs (98 to 103 atoms): 538 to 1,050 s each on 16 vCPUs (AMD EPYC, Intel Xeon).", "HSE06 levels in VASP, 4 runs (98 to 103 atoms): 91 to 207 s each on 16 vCPUs (AMD EPYC, Intel Xeon).", "r²SCAN optical spectrum in VASP, 4 runs (98 to 103 atoms): 353 to 605 s each on 16 vCPUs (AMD EPYC, Intel Xeon)."]}